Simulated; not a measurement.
{"material": "amorphous SiO₂/largely crystalline HfO₂ with an oxide layer of Po, at 10.9×10¹⁴ cations/cm²", "family": "thinner and thicker dipole layers between amorphous silica and largely crystalline hafnia", "design": {"dopant": "Po", "codopant": null, "share": 50, "cations": 12}, "added_cations_1e14_per_cm2": {"Po": 10.88}, "method": "Learned potentials made this structure. NEP89 quenched the two films, and PET-MAD relaxed them, and then, with every mass set to 25 u, melted the middle of the stack at 5000 K, held it at 3200 K for 4.5 ps, cooled it to 1400 K in 9 ps and then to 100 K, and relaxed it. r²SCAN at 500 eV (PAW, Γ point, dipole correction) then relaxed it for up to 12 steps, towards 0.12 eV/Å. Atoms tagged 0 stayed where the potentials put them, and those tagged 2 moved as one body. The undoped stacks' and crystalline oxides' values were calculated beforehand in the DFT code, with the same PAW files. A threshold shift is the vacuum step of a blank, which is the same stack with a layer of HfO₂, less this stack's. The blank's layer has as many cations as this one. What HSE06 adds to the blank is taken from a blank with eight. No cell was tested for whether bonds still join the silica to the hafnia.", "check_against_measurements": "At this dose the method failed its check. With La, Al and Y, mean shifts from the blank were 0.37 V off, where predicting no shift gives 0.29, though the three came out in the measured order. From the stack with no layer, which wasn't the check's zero, they were 0.20 V off. The measured values were interpolated or scaled from other doses, and the other elements and quantities are unchecked at this one. No measured shift was compared for Po.", "limits": "There is no silicon channel, gate metal or fixed charge, and the layer was put at the interface by hand. The potentials have no explicit long-range electrostatics. PET-MAD's energies favour large dipoles more than r²SCAN's do, so it probably exaggerates differences between layers. The slab's free faces can set its gap. The melt's height is fixed by an assumed volume for each oxide, which the added thickness mostly repeats.", "note": "This is one small glass. Its step scatters from glass to glass by 0.6 to 1.2 V, depending on the layer, so only the mean of many is a prediction. A state's shares are as the DFT code divides it among the atoms, and another division would give other shares.", "zero_of_the_shifts": "The blank only adds HfO₂ to HfO₂, which should shift nothing, yet its vacuum step lies 0.41 ± 0.05 V from that of the stack with no layer, for an unknown cause. So the zero of these shifts is unsure by about that much, and those from the blank were mostly more negative than the measured ones.", "threshold_shift_of_all_cells_V": {"mean": -0.994, "standard_error": 0.062, "cells": 125, "mean_from_the_stack_with_no_layer": -0.578}, "r2SCAN": {"vacuum_step_hafnia_less_silica_eV": -0.252, "slab_gap_eV": 2.629, "highest_filled_state_shares": {"Si": 0.0, "O": 0.94, "Hf": 0.05, "Po": 0.01}, "lowest_empty_state_shares": {"Si": 0.03, "O": 0.49, "Hf": 0.01, "Po": 0.47}, "threshold_shift_V": -1.097, "largest_force_left_eV_per_angstrom": 1.196, "dopants": {"Po": {"effective_coordination_number": 3.83, "oxygen_bond_angstrom": 2.104, "share_of_its_oxygens_on_Si": 0.36, "share_of_its_oxygens_on_Hf": 0.59}}, "Si_O_Si_bridges": 41, "oxygens_on_one_Si": 15, "O_O_bonds": 0}, "structure_from_the_learned_potentials": {"cell_angstrom": [10.5, 10.5, 31.0], "elements": "Si O Si Si Si O O O O Si O O Si O O O O O Si O O Si O O Si Si O Si O Si O O O O Si O O Si O Si O O O Si Si O Si Si Si O Si O O O Si O O O O O O O O Si O O O O O Si O O O Hf Hf Hf Hf Hf Hf O Hf O Hf O O O O O Hf Hf O O O O Hf O O O Hf O O O O O Hf O O O O Hf Hf Hf Hf O O O O O O O O Hf O Hf O O O Hf O O O O Hf O O O O Hf O Hf O O Hf O O Po O O O O Po O Po O O O Po Po Po Po Po O O O Po O O Po O Po O O O O Po O O O O O", "tags": "111101100011101111100011001001100010010001111001001111000110010000110111121221211111212122211222211112121211212212112211112112211122112222221222111111111111111111111111111111111111", "positions_angstrom": [[5.836, 9.002, 13.344], [3.426, 8.94, 9.914], [3.677, 5.937, 16.122], [2.501, 7.647, 9.473], [8.864, 7.868, 6.364], [1.775, 7.047, 10.758], [5.212, 4.4, 18.124], [5.533, 2.681, 6.701], [7.373, 4.471, 6.062], [2.384, 2.802, 8.917], [5.06, 8.642, 14.722], [9.4, 3.988, 10.083], [5.797, 3.661, 10.97], [10.433, 10.126, 8.592], [5.311, 0.007, 10.522], [8.744, 1.376, 9.769], [7.754, 7.694, 16.995], [3.202, 1.565, 9.63], [7.619, 7.56, 9.386], [9.747, 3.645, 5.413], [7.304, 3.575, 8.506], [9.928, 2.061, 5.793], [7.377, 3.319, 11.287], [2.014, 2.132, 12.633], [4.35, 5.27, 8.821], [6.373, 3.944, 7.212], [4.847, 8.529, 12.064], [0.784, 9.171, 7.58], [3.167, 4.187, 8.702], [0.936, 1.959, 11.411], [9.9, 2.328, 11.918], [6.188, 0.344, 5.683], [8.029, 0.079, 7.528], [1.421, 7.861, 8.266], [8.777, 2.671, 10.774], [2.064, 2.247, 7.454], [4.922, 0.519, 8.035], [5.902, 1.286, 14.553], [10.311, 8.581, 6.443], [8.949, 4.845, 6.194], [3.718, 6.763, 8.901], [7.029, 2.265, 13.626], [6.079, 0.094, 13.355], [8.46, 4.648, 8.993], [4.739, 1.126, 9.524], [1.906, 10.106, 6.897], [2.13, 1.106, 6.32], [8.55, 7.78, 12.282], [5.07, 1.144, 6.535], [5.334, 5.141, 7.553], [4.966, 8.935, 10.468], [6.085, 8.116, 9.614], [5.476, 2.467, 9.943], [7.688, 5.951, 9.507], [7.746, 10.481, 5.922], [3.649, 1.097, 5.737], [9.071, 6.394, 5.689], [5.225, 4.983, 10.172], [1.915, 8.255, 13.373], [9.815, 1.931, 7.422], [0.899, 1.515, 5.322], [9.2, 1.371, 17.271], [9.45, 4.824, 7.751], [9.256, 0.728, 8.361], [8.181, 7.773, 7.849], [7.981, 8.925, 5.483], [5.131, 3.847, 12.427], [0.558, 3.578, 15.294], [8.751, 1.072, 5.205], [4.518, 9.654, 15.926], [8.449, 8.136, 10.664], [1.192, 2.82, 10.039], [1.897, 4.379, 18.898], [7.083, 8.942, 25.366], [3.589, 3.147, 18.37], [8.833, 6.358, 24.267], [5.33, 1.106, 24.264], [8.472, 5.1, 20.351], [5.33, 6.355, 24.268], [9.67, 4.043, 18.766], [0.083, 3.452, 22.096], [7.144, 3.455, 19.991], [5.461, 10.362, 19.233], [4.126, 0.042, 20.783], [1.829, 10.236, 25.735], [2.083, 3.582, 21.996], [0.086, 4.949, 23.787], [1.749, 6.49, 22.232], [0.082, 8.944, 25.366], [1.83, 6.356, 24.271], [0.078, 10.198, 23.782], [3.09, 5.934, 14.624], [5.349, 1.863, 22.192], [3.579, 10.193, 23.78], [0.082, 3.692, 25.368], [7.082, 2.219, 23.976], [1.829, 2.542, 25.792], [3.946, 6.604, 20.961], [0.172, 8.652, 14.7], [1.729, 1.034, 22.196], [8.787, 6.563, 22.054], [8.833, 7.793, 25.794], [2.504, 1.712, 19.5], [5.33, 10.234, 25.737], [7.336, 8.078, 21.347], [0.082, 7.474, 23.976], [1.08, 0.005, 14.313], [5.26, 6.182, 16.17], [8.829, 10.235, 25.741], [3.66, 8.512, 21.453], [8.832, 1.106, 24.266], [3.582, 8.942, 25.365], [0.088, 0.022, 21.385], [1.831, 7.796, 25.795], [8.569, 3.728, 21.907], [1.511, 6.826, 19.538], [7.083, 10.192, 23.781], [3.58, 7.468, 23.979], [6.873, 6.372, 20.393], [9.292, 8.931, 21.292], [9.124, 9.77, 15.529], [7.241, 2.08, 21.539], [0.081, 2.226, 23.973], [3.42, 1.962, 21.413], [6.866, 8.768, 19.468], [7.082, 7.469, 23.977], [8.828, 4.984, 25.738], [0.144, 7.284, 21.237], [1.484, 8.937, 21.303], [0.181, 8.321, 16.921], [5.331, 2.542, 25.791], [3.578, 4.941, 23.785], [2.578, 5.204, 20.792], [10.415, 2.077, 20.59], [7.079, 4.943, 23.783], [3.58, 2.219, 23.977], [5.329, 4.984, 25.74], [3.58, 3.691, 25.368], [8.833, 2.543, 25.794], [1.828, 1.108, 24.263], [8.133, 3.692, 15.543], [5.332, 7.793, 25.791], [7.082, 3.69, 25.366], [1.831, 4.985, 25.747], [7.006, 0.747, 20.128], [10.088, 5.048, 13.778], [9.679, 8.649, 13.008], [0.005, 6.617, 14.9], [5.137, 1.764, 18.39], [8.901, 1.055, 22.222], [2.486, 2.972, 15.167], [4.455, 0.613, 15.159], [0.326, 5.643, 18.124], [3.946, 3.661, 20.347], [6.984, 0.994, 15.786], [3.233, 4.376, 16.543], [2.779, 6.563, 12.604], [6.851, 3.268, 17.985], [2.378, 10.444, 12.801], [8.946, 9.286, 17.547], [0.524, 1.939, 18.652], [0.135, 5.084, 20.965], [1.306, 5.149, 12.674], [8.789, 6.185, 12.503], [2.305, 8.562, 18.158], [5.403, 9.628, 17.258], [4.015, 8.604, 19.312], [6.429, 4.152, 14.16], [2.791, 6.763, 17.239], [6.259, 6.854, 18.19], [5.546, 8.474, 22.063], [7.142, 8.127, 13.039], [5.172, 2.854, 15.065], [2.977, 9.271, 16.283], [8.859, 1.674, 15.289], [2.403, 2.01, 16.927], [1.041, 0.306, 11.263], [9.524, 6.771, 19.417], [0.198, 10.458, 19.235], [7.638, 5.29, 18.156]]}, "structure_after_r2SCAN": {"cell_angstrom": [10.5, 10.5, 31.0], "elements": "Si O Si Si Si O O O O Si O O Si O O O O O Si O O Si O O Si Si O Si O Si O O O O Si O O Si O Si O O O Si Si O Si Si Si O Si O O O Si O O O O O O O O Si O O O O O Si O O O Hf Hf Hf Hf Hf Hf O Hf O Hf O O O O O Hf Hf O O O O Hf O O O Hf O O O O O Hf O O O O Hf Hf Hf Hf O O O O O O O O Hf O Hf O O O Hf O O O O Hf O O O O Hf O Hf O O Hf O O Po O O O O Po O Po O O O Po Po Po Po Po O O O Po O O Po O Po O O O O Po O O O O O", "tags": "111101100011101111100011001001100010010001111001001111000110010000110111121221211111212122211222211112121211212212112211112112211122112222221222111111111111111111111111111111111111", "positions_angstrom": [[5.974, 8.466, 13.256], [3.377, 8.871, 9.986], [3.973, 5.498, 15.728], [2.465, 7.583, 9.475], [8.864, 7.868, 6.364], [1.749, 6.84, 10.681], [5.438, 4.042, 17.782], [5.533, 2.681, 6.701], [7.373, 4.471, 6.062], [2.384, 2.802, 8.917], [5.041, 8.115, 14.544], [9.378, 3.95, 10.078], [5.75, 3.6, 10.978], [10.433, 10.126, 8.592], [5.212, -0.046, 10.563], [8.714, 1.359, 9.768], [7.973, 7.308, 16.808], [3.207, 1.576, 9.646], [7.662, 7.544, 9.398], [9.747, 3.645, 5.413], [7.304, 3.575, 8.506], [9.928, 2.061, 5.793], [7.354, 3.333, 11.317], [2.065, 1.908, 12.452], [4.35, 5.27, 8.821], [6.373, 3.944, 7.212], [4.951, 8.247, 11.948], [0.784, 9.171, 7.58], [3.167, 4.187, 8.702], [0.896, 1.857, 11.312], [9.9, 2.296, 11.897], [6.188, 0.344, 5.683], [8.029, 0.079, 7.528], [1.421, 7.861, 8.266], [8.743, 2.649, 10.781], [2.064, 2.247, 7.454], [4.922, 0.519, 8.035], [6.025, 0.799, 14.361], [10.311, 8.581, 6.443], [8.949, 4.845, 6.194], [3.718, 6.763, 8.901], [6.984, 1.77, 13.376], [6.438, -0.519, 13.34], [8.46, 4.641, 8.991], [4.731, 1.092, 9.532], [1.906, 10.106, 6.897], [2.13, 1.106, 6.32], [8.705, 7.473, 12.289], [5.07, 1.144, 6.535], [5.334, 5.141, 7.553], [4.975, 8.859, 10.435], [6.14, 8.16, 9.543], [5.523, 2.41, 9.916], [7.662, 5.932, 9.494], [7.746, 10.481, 5.922], [3.649, 1.097, 5.737], [9.071, 6.394, 5.689], [5.191, 4.939, 10.188], [2.012, 8.014, 13.095], [9.815, 1.931, 7.422], [0.899, 1.515, 5.322], [9.233, 1.136, 17.211], [9.45, 4.824, 7.751], [9.256, 0.728, 8.361], [8.181, 7.773, 7.849], [7.981, 8.925, 5.483], [5.032, 3.693, 12.413], [0.774, 3.197, 15.117], [8.751, 1.072, 5.205], [4.24, 9.22, 15.508], [8.513, 8.023, 10.711], [1.149, 2.781, 9.982], [2.19, 4.019, 18.628], [7.326, 8.483, 25.042], [3.856, 2.778, 18.078], [9.076, 5.899, 23.944], [5.573, 0.647, 23.941], [8.746, 4.66, 20.041], [5.573, 5.896, 23.945], [9.97, 3.681, 18.467], [0.342, 3.017, 21.794], [7.408, 3.012, 19.697], [5.558, 9.961, 19.02], [4.288, -0.317, 20.539], [2.072, 9.778, 25.412], [2.325, 3.209, 21.662], [0.328, 4.49, 23.464], [1.987, 6.073, 21.915], [0.325, 8.486, 25.043], [2.073, 5.897, 23.948], [0.321, 9.739, 23.459], [3.002, 5.778, 14.475], [5.602, 1.474, 21.888], [3.822, 9.734, 23.457], [0.324, 3.233, 25.045], [7.325, 1.76, 23.653], [2.072, 2.084, 25.469], [4.283, 6.168, 20.876], [0.557, 8.31, 14.725], [1.952, 0.668, 21.875], [9.015, 6.19, 21.734], [9.075, 7.334, 25.47], [2.749, 1.382, 19.21], [5.573, 9.776, 25.414], [7.605, 7.74, 21.12], [0.325, 7.016, 23.653], [1.074, -0.187, 14.013], [5.516, 5.32, 15.329], [9.072, 9.776, 25.418], [3.909, 8.103, 21.345], [9.075, 0.648, 23.943], [3.824, 8.483, 25.042], [0.365, -0.377, 21.085], [2.074, 7.337, 25.472], [8.842, 3.31, 21.587], [1.852, 6.464, 19.193], [7.326, 9.733, 23.458], [3.823, 7.009, 23.656], [7.137, 6.012, 20.114], [9.528, 8.548, 20.887], [9.596, 9.423, 15.718], [7.488, 1.642, 21.248], [0.324, 1.767, 23.65], [3.681, 1.609, 21.141], [7.023, 8.318, 19.126], [7.325, 7.01, 23.654], [9.071, 4.525, 25.415], [0.398, 6.872, 20.955], [1.716, 8.516, 21.047], [0.516, 7.691, 16.891], [5.574, 2.084, 25.467], [3.82, 4.482, 23.462], [2.91, 4.822, 20.525], [10.641, 1.661, 20.238], [7.322, 4.484, 23.459], [3.823, 1.76, 23.654], [5.572, 4.525, 25.417], [3.823, 3.232, 25.045], [9.076, 2.084, 25.471], [2.071, 0.649, 23.939], [8.257, 3.152, 15.388], [5.574, 7.335, 25.468], [7.324, 3.231, 25.043], [2.074, 4.526, 25.424], [7.168, 0.241, 19.909], [10.232, 4.734, 13.647], [9.723, 8.325, 13.192], [0.201, 6.254, 14.794], [5.381, 1.378, 18.175], [9.161, 0.625, 21.892], [2.681, 2.586, 14.912], [4.434, 0.137, 14.654], [0.614, 5.219, 17.847], [4.252, 3.284, 20.062], [7.044, 0.476, 15.663], [3.322, 4.057, 16.257], [2.862, 6.256, 12.43], [7.069, 2.872, 17.704], [2.274, 10.2, 12.479], [9.295, 8.636, 17.612], [0.799, 1.501, 18.359], [0.353, 4.696, 20.646], [1.41, 4.805, 12.511], [9.136, 5.905, 12.295], [2.756, 8.084, 17.899], [4.82, 9.275, 17.033], [4.286, 8.112, 19.277], [6.562, 3.737, 14.033], [3.728, 6.49, 17.021], [6.53, 6.47, 18.074], [5.832, 8.209, 21.756], [7.197, 7.468, 12.97], [5.307, 2.373, 15.028], [2.653, 8.77, 15.627], [8.941, 1.125, 15.243], [2.685, 1.6, 16.625], [0.883, 0.212, 11.076], [9.818, 6.427, 19.079], [0.611, 10.015, 18.921], [7.881, 4.874, 17.955]]}, "run_times": ["melt and quench of 2 cells with the learned potential PET-MAD, 64 runs (180 atoms): 2,282 to 5,614 s each on 4 vCPUs (AMD EPYC, Intel Xeon).", "r²SCAN relaxation, 125 runs (180 atoms): 620 to 2,383 s each on 16 vCPUs (AMD EPYC, Intel Xeon).", "HSE06 single point, 4 runs (180 atoms): 995 to 1,113 s each on 16 vCPUs (AMD EPYC)."]}